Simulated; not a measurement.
{"material": "amorphous B₅₅C₄₅ at 1.719 g/cm³", "nominal_atomic_percent": {"B": 55.0, "C": 45.0}, "how_its_cells_were_made": "Learned potentials (NEPs) cooled 6 melts of about 100 atoms (starting temperature 2900 to 3300 K) at 6.3 to 7.2 K/ps, at the stated density. Of several coolings of each, the amorphous one of lowest energy was annealed by the learned potential PET-MAD. The amorphous ones were 6 from NEP89. VASP, in r²SCAN+rVV10 without spin, then relaxed each glass's atoms at 0 K. Springs hindered gas molecules from forming while it was hot. The density is an input. So fast a quench leaves far more dangling bonds than a real film has, and the composition may really crystallise or unmix.", "remarks": ["Some of these results are doubtful; see the notes after them."], "cells": 4, "density": {"method": "It's an input.", "g_per_cm3": 1.72}, "pressure": {"method": "The static pressure at that density, in r²SCAN+rVV10 by our DFT code.", "known_error": "It was within 1.5 GPa of VASP's in 19 films. It depends on the quench, and isn't a prediction of a deposited film's stress.", "gpa": -4.4}, "thermal_conductivity": {"method": "Calculated by the harmonic theory of Allen and Feldman, in r²SCAN+rVV10 without spin, by our plane-wave PAW DFT code. That relaxed each cell's atoms again at its volume, to 0.003 eV/Å, and found its force constants by perturbation theory, at 500 eV and the k-point (¼, ¼, ¼). They were interpolated to 4×4×4 wavevectors. The long-ranged forces of the Born charges are left out in every cell, and the levels there are smeared by 0.05 eV. A mode's diffusivity sums its couplings to the others by the heat flux, and we gave that sum's delta function a Gaussian's standard deviation of 2.1 to 2.3 meV, which is four spacings of the lower half of the modes. The modes have Bose–Einstein statistics, and the structure is frozen at every temperature. Anharmonicity, the long free paths of sound waves, any electrons' heat and a film's interfaces are left out.", "known_error": "It failed its check, and can read far too low. For 17 films of silicon nitride, silicon and carbon at room temperature, it gave a median 0.7 of the measured value, and 0.4 to 1.0 for eight in ten. It told them apart no better than one constant does. Hydrogenated silicon came out at a third of the measured value, and a bulk diamond-like carbon at under a tenth. Three carbon films read 0.8 to 1.5 at room temperature, and 0.4 to 0.9 at 100 K.", "numerical_tests": "In tests on ten networks' cells, more k-points moved the value at 300 K by 1% or less, and the Born charges' forces by up to 3%. Twice the atoms raised silicon's by 11%. VASP's force constants, with our own sum, agreed within about 1% in one cell.", "cautions": ["Some of these results are doubtful; see the notes after them."], "at_300_k_w_per_m_k": 1.32, "its_standard_error_over_the_cells": 0.04, "by_cell_at_300_k_w_per_m_k": {"1": 1.29, "2": 1.43, "3": 1.28, "4": 1.26}, "thermal_diffusivity_at_300_k_mm2_per_s": 0.742, "by_temperature_w_per_m_k": {"100 K": 0.383, "150 K": 0.661, "200 K": 0.921, "250 K": 1.14, "300 K": 1.32, "400 K": 1.56, "500 K": 1.72, "600 K": 1.82}, "notes_on_the_results": {"cautions": ["In cell 2, some interpolated modes away from Γ are imaginary, and are left out.", "In every cell, halving or doubling the Gaussian changes the value at 100 K by 13 to 18%.", "Cell 4: Its response to a field was very uneven, or off by over 10% by the program's estimate, so it was run again without the field."]}}, "minimum_thermal_conductivity": {"method": "Cahill and Pohl's formula, for comparison, with the speeds of sound from Voigt's averages of VASP's r²SCAN+rVV10 elastic constants. For those a learned potential proposed how the ions follow a strain.", "known_error": "For 17 films, the value at 300 K was a median 0.75 of the measured one, and 0.55 to 1.5 for eight in ten. It told them apart no better than one constant does.", "longitudinal_and_transverse_speeds_km_per_s": [10.7, 6.06], "at_300_k_w_per_m_k": 1.6, "at_high_temperature_w_per_m_k": 2.6}, "thermodynamics": {"method": "Our harmonic sums over the same r²SCAN+rVV10 modes of our DFT code, at constant volume.", "known_error": "They weren't checked against measurements. They leave out anharmonicity, expansion, the glass transition and the configurational entropy.", "heat_capacity_j_per_g_k": {"100 K": 0.201, "150 K": 0.408, "200 K": 0.63, "250 K": 0.842, "300 K": 1.03, "400 K": 1.34, "500 K": 1.55, "600 K": 1.7}, "vibrational_entropy_at_300_k_j_per_k_and_mole_of_atoms": 7.91, "zero_point_energy_mev_per_atom": 131.0}, "vibrations": {"method": "Our sums over the same harmonic r²SCAN+rVV10 modes and Allen–Feldman diffusivities of our DFT code, with the cells pooled. A participation ratio is 1 where all atoms share a mode's energy equally.", "known_error": "They weren't checked against measurements. In four cells of various glasses, VASP's wavenumbers agreed within about 5 cm⁻¹ (root mean square). So small a cell describes the lowest band poorly, and overstates a localised mode's participation ratio.", "columns": ["per cent of the modes", "their mean diffusivity in mm²/s", "per cent of the conductivity at 300 K", "their mean participation ratio at Γ"], "by_wavenumber_per_cm": {"0 to 100": [1.0, 2.492, 6.8, 0.24], "100 to 200": [4.6, 1.16, 14.7, 0.4], "200 to 300": [7.0, 0.902, 16.1, 0.46], "300 to 400": [8.7, 0.777, 15.4, 0.47], "400 to 500": [10.3, 0.729, 14.8, 0.47], "500 to 600": [11.5, 0.681, 12.9, 0.5], "600 to 700": [10.9, 0.615, 9.2, 0.49], "700 to 800": [8.7, 0.506, 4.8, 0.45], "800 to 900": [6.9, 0.432, 2.5, 0.37], "900 to 1000": [7.3, 0.337, 1.6, 0.34], "1000 to 1100": [7.3, 0.223, 0.8, 0.28], "1100 to 1200": [6.4, 0.143, 0.3, 0.22], "1200 to 1300": [4.4, 0.063, 0.1, 0.12], "1300 to 1400": [2.9, 0.035, 0.0, 0.06], "1400 to 1500": [1.3, 0.004, 0.0, 0.03], "1500 to 1600": [0.7, 0.007, 0.0, 0.03], "1600 to 1700": [0.2, 0.001, 0.0, 0.03], "1800 to 1900": [0.1, 0.0, 0.0, 0.02]}}, "notes_on_the_results": {"remarks": ["At this density 2 of the 6 melts ended with a large hole, or with no network that runs through the cell in all three directions, and are left out.", "The cells that count have small voids, as 4% of their volume lies over 2.5 Å from any atom."]}, "run_times": ["r²SCAN+rVV10 relaxation, perturbation theory and Allen–Feldman sums in our DFT code, 4 runs (98 to 102 atoms): 340 to 434 s each on 16 vCPUs (AMD EPYC).", "r²SCAN+rVV10 relaxation, perturbation theory with a field and Allen–Feldman sums in our DFT code (98 atoms): 482 s on 16 vCPUs (AMD EPYC)."]}